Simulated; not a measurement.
{"material": "amorphous Y₀.₉Al₀.₁O₁.₅ on Ge", "family": "amorphous insulators on silicon, germanium and other cubic channels", "design": {"channel": "Ge", "host": "Y", "guest": "Al", "share": 0.1, "nitrogen": 0}, "what": "one periodic stack of amorphous Y₀.₉Al₀.₁O₁.₅ and Ge(001), with two interfaces", "formula": "Al5Y45Ge88O91", "method": "A stack is periodic, with two abrupt interfaces on Ge(001), and has no native oxide, interlayer, hydrogen or fixed charge. The insulator has just enough extra anions to take the electrons of the faces' cut bonds. The insulator was melted and quenched between the faces by the learned potential PET-MAD, with every mass set to 25 u, under restraints that keep the channel whole, its back bonds free of anions, the anions apart and the film unpolarised. Then r²SCAN relaxed it for up to about eight steps at one k-point, with the channel's inner planes held, and lined up the two sides by the potentials at their atoms. The insulator's edges are medians over 6 cells of the glass alone, which PET-MAD quenched and r²SCAN relaxed. They are from PBE0 with 1/ε∞ of exact exchange, in one snapshot of PET-MAD's zero-point and 300 K vibrations. The channel's edges are HSE06's at r²SCAN's lattice, with the valence edge raised as spin–orbit coupling raises r²SCAN's. The code is our DFT code, but for the channel's lattice and spin–orbit shift and the glass's ε∞, which are VASP's.", "check_against_measurements": {"summary": "This method failed its check, against internal photoemission from one group on 12 channels and photoemission from seven groups on silicon. Between channels, a change in the insulator's conduction edge over the channel's valence edge was 0.68 eV off (root mean square), where 0.5 was allowed and predicting no change gives 0.70. A change of insulator was 0.69 eV off for electrons, against 0.64, and 0.87 for holes, against 0.92. Without silica, both were about twice as far off as predicting no change. Against internal photoemission, the conduction edges of insulators other than silica lay 0.5 eV too low on silicon, on average, and 0.5 eV too high on germanium. Barriers for holes were 0.7 eV too high on average, and Al₂O₃'s and HfO₂'s on silicon 0.9 to 2.3 eV too high. Nine of the alloy channels weren't compared, SiGe among them. The channel's gap, which the barrier for electrons subtracts, is unchecked, as are the density, the permittivity and the bonds.", "properties": {}}, "caveats": ["The potential feels no long-range field, and it sets where the ions near the interface end up, and so the interface's dipole. Melting eight pairs again in r²SCAN moved their mean barriers by up to 0.7 eV, and the standard errors leave that out.", "A stack has a gap if r²SCAN gives it over 0.3 eV at its one k-point. The others are averaged in, and the mean is unsound if they are the majority.", "By our own rule, a cell is partly crystallised if its cations' strongest Bragg peak is over half a perfect crystal's. Glassy ones have 0.15 to 0.4 of it, and some lie between.", "The hybrid's gaps of these glasses can miss those of real films by about 2 eV either way. Silica's is 9.9 eV against a measured 8.9 (Afanas'ev and Stesmans, 2000)."], "this_stack": {"electron_barrier_ev": 3.071, "hole_barrier_ev": 2.155, "r2scan_gap_at_one_k_point_ev": 0.939}, "mean_of_all_stacks": {"electron_barrier_ev": 2.796, "hole_barrier_ev": 2.43, "percent_with_a_gap": 90.0}, "partly_crystallised": false, "strongest_bragg_peak_of_the_cations": 0.294, "mean_atom_of_the_channel_faces": {"bonds_to_insulator_anions": 2.0, "bonds_to_insulator_cations": 0.0, "bonds_along_the_face": 0.0, "share_with_under_four_bonds": 0.0}, "largest_force_left_ev_angstrom": 0.105, "quench_ps": 13.8, "structure_from_learned_potential": {"lattice_angstrom": [[11.361, 0.0, 0.0], [0.0, 11.361, 0.0], [0.0, 0.0, 32.509]], "sites_fractional": [["Ge", 0.0173, 0.0253, 0.4358], ["Ge", 0.2264, 0.2378, 0.444], ["Ge", 0.007, 0.5166, 0.4361], ["Ge", 0.2226, 0.7163, 0.4422], ["Ge", 0.5207, 0.0147, 0.439], ["Ge", 0.7393, 0.2327, 0.4328], ["Ge", 0.5301, 0.5301, 0.4384], ["Ge", 0.7236, 0.7566, 0.4382], ["Ge", 0.1214, 0.3719, 0.395], ["Ge", 0.3728, 0.1306, 0.3994], ["Ge", 0.1257, 0.8702, 0.3976], ["Ge", 0.3712, 0.6209, 0.3968], ["Ge", 0.6299, 0.3848, 0.3939], ["Ge", 0.879, 0.1263, 0.3893], ["Ge", 0.618, 0.8808, 0.3899], ["Ge", 0.8693, 0.6376, 0.3964], ["Ge", 0.0015, 0.2535, 0.3484], ["Ge", 0.2527, 0.999, 0.3532], ["Ge", 0.9994, 0.7546, 0.3512], ["Ge", 0.2499, 0.4966, 0.3514], ["Ge", 0.499, 0.2532, 0.3524], ["Ge", 0.7513, 0.9997, 0.3483], ["Ge", 0.4931, 0.7472, 0.3504], ["Ge", 0.756, 0.5045, 0.3502], ["Ge", 0.125, 0.125, 0.3058], ["Ge", 0.375, 0.375, 0.3058], ["Ge", 0.125, 0.625, 0.3058], ["Ge", 0.375, 0.875, 0.3058], ["Ge", 0.625, 0.125, 0.3058], ["Ge", 0.875, 0.375, 0.3058], ["Ge", 0.625, 0.625, 0.3058], ["Ge", 0.875, 0.875, 0.3058], ["Ge", 0.0, 0.0, 0.2621], ["Ge", 0.25, 0.25, 0.2621], ["Ge", 0.0, 0.5, 0.2621], ["Ge", 0.25, 0.75, 0.2621], ["Ge", 0.5, 0.0, 0.2621], ["Ge", 0.75, 0.25, 0.2621], ["Ge", 0.5, 0.5, 0.2621], ["Ge", 0.75, 0.75, 0.2621], ["Ge", 0.125, 0.375, 0.2184], ["Ge", 0.375, 0.125, 0.2184], ["Ge", 0.125, 0.875, 0.2184], ["Ge", 0.375, 0.625, 0.2184], ["Ge", 0.625, 0.375, 0.2184], ["Ge", 0.875, 0.125, 0.2184], ["Ge", 0.625, 0.875, 0.2184], ["Ge", 0.875, 0.625, 0.2184], ["Ge", 0.0, 0.25, 0.1747], ["Ge", 0.25, 0.0, 0.1747], ["Ge", 0.0, 0.75, 0.1747], ["Ge", 0.25, 0.5, 0.1747], ["Ge", 0.5, 0.25, 0.1747], ["Ge", 0.75, 0.0, 0.1747], ["Ge", 0.5, 0.75, 0.1747], ["Ge", 0.75, 0.5, 0.1747], ["Ge", 0.125, 0.125, 0.1311], ["Ge", 0.375, 0.375, 0.1311], ["Ge", 0.125, 0.625, 0.1311], ["Ge", 0.375, 0.875, 0.1311], ["Ge", 0.625, 0.125, 0.1311], ["Ge", 0.875, 0.375, 0.1311], ["Ge", 0.625, 0.625, 0.1311], ["Ge", 0.875, 0.875, 0.1311], ["Ge", 0.9988, 0.0028, 0.0867], ["Ge", 0.2498, 0.25, 0.0853], ["Ge", 0.0046, 0.494, 0.0874], ["Ge", 0.2539, 0.7504, 0.089], ["Ge", 0.5036, 0.9953, 0.0875], ["Ge", 0.7493, 0.254, 0.088], ["Ge", 0.5007, 0.5003, 0.085], ["Ge", 0.7506, 0.7496, 0.0864], ["Ge", 0.125, 0.3726, 0.0394], ["Ge", 0.3811, 0.1229, 0.0452], ["Ge", 0.1407, 0.8853, 0.0468], ["Ge", 0.373, 0.6297, 0.043], ["Ge", 0.6348, 0.3809, 0.0417], ["Ge", 0.8672, 0.1261, 0.0442], ["Ge", 0.6306, 0.8762, 0.0416], ["Ge", 0.879, 0.6209, 0.0463], ["Ge", 0.9724, 0.2629, 0.9993], ["Ge", 0.2751, 0.9897, 0.9983], ["Ge", 0.0256, 0.7406, 0.0115], ["Ge", 0.2255, 0.5307, 0.9992], ["Ge", 0.526, 0.2286, 0.0051], ["Ge", 0.7295, 0.023, 0.9964], ["Ge", 0.4871, 0.7684, 0.9995], ["Ge", 0.7746, 0.495, 0.9959], ["Y", 0.3775, 0.8152, 0.6322], ["Y", 0.0689, 0.0042, 0.7393], ["O", 0.8729, 0.3764, 0.98], ["O", 0.0635, 0.4282, 0.7992], ["Y", 0.9889, 0.992, 0.942], ["Y", 0.5423, 0.254, 0.6197], ["O", 0.1505, 0.4903, 0.6178], ["O", 0.8236, 0.6896, 0.707], ["O", 0.409, 0.6838, 0.7744], ["Y", 0.5265, 0.8069, 0.814], ["O", 0.5925, 0.8639, 0.8755], ["O", 0.6891, 0.6467, 0.5516], ["O", 0.2997, 0.49, 0.5438], ["O", 0.1786, 0.065, 0.8607], ["O", 0.4169, 0.634, 0.6472], ["O", 0.8278, 0.8773, 0.6153], ["Y", 0.976, 0.0814, 0.835], ["Y", 0.2303, 0.8408, 0.547], ["Y", 0.8788, 0.236, 0.5943], ["O", 0.2623, 0.3051, 0.4903], ["O", 0.2851, 0.4724, 0.8599], ["O", 0.3895, 0.4266, 0.7234], ["O", 0.2622, 0.0458, 0.5526], ["Y", 0.4161, 0.8515, 0.9078], ["Y", 0.6729, 0.0453, 0.7811], ["O", 0.9462, 0.4633, 0.4827], ["Y", 0.777, 0.8605, 0.6832], ["Y", 0.391, 0.3852, 0.915], ["O", 0.483, 0.1902, 0.7112], ["O", 0.7794, 0.3886, 0.5537], ["O", 0.2561, 0.0438, 0.7545], ["O", 0.7394, 0.8352, 0.4847], ["O", 0.1229, 0.1249, 0.461], ["Y", 0.9024, 0.3269, 0.7815], ["Y", 0.5862, 0.3558, 0.7316], ["O", 0.5305, 0.7244, 0.9508], ["O", 0.7898, 0.9936, 0.9479], ["O", 0.9099, 0.6709, 0.7877], ["O", 0.0069, 0.5016, 0.6989], ["O", 0.5696, 0.1384, 0.8337], ["O", 0.7068, 0.833, 0.7838], ["Y", 0.1191, 0.47, 0.5292], ["Y", 0.9654, 0.5485, 0.8361], ["Y", 0.8631, 0.7018, 0.5844], ["Y", 0.1509, 0.8686, 0.8514], ["O", 0.2205, 0.9423, 0.639], ["O", 0.4161, 0.8346, 0.6989], ["O", 0.7889, 0.0203, 0.8372], ["O", 0.7821, 0.5525, 0.6165], ["Al", 0.7019, 0.9702, 0.6069], ["O", 0.1253, 0.5972, 0.462], ["O", 0.0074, 0.7251, 0.6361], ["Y", 0.253, 0.1305, 0.6238], ["Y", 0.9329, 0.6639, 0.9227], ["O", 0.5454, 0.4536, 0.8817], ["O", 0.983, 0.1528, 0.7709], ["Y", 0.725, 0.6203, 0.7667], ["Y", 0.7644, 0.0285, 0.5051], ["O", 0.8094, 0.2456, 0.4812], ["O", 0.2638, 0.2547, 0.9011], ["O", 0.6928, 0.0119, 0.7135], ["Y", 0.4281, 0.3542, 0.528], ["O", 0.6511, 0.9478, 0.5561], ["O", 0.4183, 0.6757, 0.8743], ["O", 0.9325, 0.9873, 0.6881], ["O", 0.9622, 0.8136, 0.9691], ["O", 0.6132, 0.1183, 0.9793], ["Y", 0.3796, 0.0747, 0.8195], ["Y", 0.3137, 0.2454, 0.7339], ["O", 0.0255, 0.6141, 0.5607], ["O", 0.1361, 0.8116, 0.7318], ["O", 0.8209, 0.4092, 0.8392], ["O", 0.4524, 0.3042, 0.9682], ["Y", 0.0056, 0.6715, 0.7266], ["O", 0.6742, 0.3251, 0.6707], ["O", 0.7309, 0.2305, 0.8963], ["Y", 0.6454, 0.3256, 0.8437], ["O", 0.3117, 0.2481, 0.8017], ["O", 0.9758, 0.9294, 0.8832], ["O", 0.4471, 0.0703, 0.6253], ["O", 0.2878, 0.5134, 0.9505], ["O", 0.9459, 0.9932, 0.4817], ["O", 0.6132, 0.8966, 0.645], ["O", 0.9994, 0.4961, 0.9031], ["Y", 0.4407, 0.6086, 0.7111], ["O", 0.1893, 0.2183, 0.684], ["O", 0.4279, 0.8368, 0.5646], ["Y", 0.8932, 0.3299, 0.9051], ["Y", 0.0302, 0.9306, 0.6274], ["Y", 0.803, 0.487, 0.6795], ["Al", 0.8737, 0.3543, 0.5125], ["Y", 0.4564, 0.0329, 0.5533], ["O", 0.2378, 0.71, 0.5971], ["O", 0.9877, 0.1923, 0.9514], ["O", 0.7622, 0.5693, 0.9486], ["O", 0.6171, 0.5545, 0.714], ["O", 0.5545, 0.4098, 0.7939], ["O", 0.502, 0.9555, 0.4882], ["O", 0.4048, 0.0448, 0.8947], ["O", 0.3318, 0.8799, 0.8255], ["Y", 0.5101, 0.0059, 0.6919], ["Y", 0.6588, 0.0552, 0.8887], ["O", 0.5153, 0.4504, 0.4825], ["O", 0.3547, 0.3066, 0.6133], ["O", 0.9091, 0.3026, 0.6584], ["O", 0.7348, 0.2201, 0.7571], ["O", 0.8132, 0.6883, 0.8746], ["Y", 0.0608, 0.0872, 0.5362], ["Y", 0.8539, 0.8281, 0.8282], ["O", 0.6051, 0.6621, 0.458], ["O", 0.9996, 0.2533, 0.8582], ["O", 0.0584, 0.1365, 0.6048], ["O", 0.1109, 0.6335, 0.9819], ["Y", 0.3494, 0.5028, 0.6071], ["Al", 0.1056, 0.6374, 0.6076], ["Y", 0.3118, 0.8565, 0.7537], ["O", 0.6121, 0.6354, 0.8242], ["O", 0.5448, 0.4427, 0.5846], ["Y", 0.792, 0.1686, 0.691], ["O", 0.7265, 0.1189, 0.6254], ["O", 0.5291, 0.2057, 0.5529], ["O", 0.4934, 0.971, 0.7723], ["O", 0.0551, 0.9047, 0.5609], ["Al", 0.2634, 0.103, 0.9053], ["O", 0.6447, 0.1138, 0.452], ["O", 0.2319, 0.8117, 0.9095], ["Y", 0.4373, 0.5354, 0.8208], ["Y", 0.1787, 0.3178, 0.8411], ["Y", 0.0864, 0.3676, 0.6639], ["O", 0.275, 0.7775, 0.4866], ["Y", 0.5773, 0.7781, 0.524], ["O", 0.0696, 0.6925, 0.8644], ["Al", 0.6867, 0.5033, 0.5754], ["Y", 0.228, 0.6244, 0.8973], ["O", 0.3851, 0.8852, 0.9808], ["O", 0.8678, 0.0941, 0.5525], ["Y", 0.624, 0.6393, 0.8929], ["O", 0.2013, 0.0408, 0.9532], ["O", 0.8002, 0.4505, 0.7468], ["O", 0.0017, 0.3069, 0.5405], ["O", 0.0182, 0.918, 0.7999]]}, "structure_after_r2scan": {"lattice_angstrom": [[11.361, 0.0, 0.0], [0.0, 11.361, 0.0], [0.0, 0.0, 32.509]], "sites_fractional": [["Ge", 0.0124, 0.0218, 0.4333], ["Ge", 0.2208, 0.235, 0.4415], ["Ge", 0.0036, 0.5117, 0.4335], ["Ge", 0.2184, 0.715, 0.4416], ["Ge", 0.5193, 0.0102, 0.4362], ["Ge", 0.7368, 0.2284, 0.4307], ["Ge", 0.5237, 0.5225, 0.4378], ["Ge", 0.7192, 0.7494, 0.4358], ["Ge", 0.1188, 0.3698, 0.3931], ["Ge", 0.3708, 0.1287, 0.3988], ["Ge", 0.123, 0.8678, 0.3966], ["Ge", 0.3681, 0.6195, 0.3968], ["Ge", 0.6272, 0.3822, 0.3934], ["Ge", 0.8765, 0.1248, 0.3877], ["Ge", 0.6159, 0.876, 0.3883], ["Ge", 0.8677, 0.6347, 0.3953], ["Ge", 0.9997, 0.2512, 0.3469], ["Ge", 0.2512, 0.9975, 0.3524], ["Ge", 0.998, 0.7526, 0.3501], ["Ge", 0.2487, 0.4962, 0.3503], ["Ge", 0.4975, 0.2509, 0.3516], ["Ge", 0.7489, 0.9971, 0.3473], ["Ge", 0.4905, 0.7436, 0.3493], ["Ge", 0.7537, 0.5017, 0.3495], ["Ge", 0.125, 0.125, 0.3058], ["Ge", 0.375, 0.375, 0.3058], ["Ge", 0.125, 0.625, 0.3058], ["Ge", 0.375, 0.875, 0.3058], ["Ge", 0.625, 0.125, 0.3058], ["Ge", 0.875, 0.375, 0.3058], ["Ge", 0.625, 0.625, 0.3058], ["Ge", 0.875, 0.875, 0.3058], ["Ge", 0.0, 0.0, 0.2621], ["Ge", 0.25, 0.25, 0.2621], ["Ge", 0.0, 0.5, 0.2621], ["Ge", 0.25, 0.75, 0.2621], ["Ge", 0.5, 0.0, 0.2621], ["Ge", 0.75, 0.25, 0.2621], ["Ge", 0.5, 0.5, 0.2621], ["Ge", 0.75, 0.75, 0.2621], ["Ge", 0.125, 0.375, 0.2184], ["Ge", 0.375, 0.125, 0.2184], ["Ge", 0.125, 0.875, 0.2184], ["Ge", 0.375, 0.625, 0.2184], ["Ge", 0.625, 0.375, 0.2184], ["Ge", 0.875, 0.125, 0.2184], ["Ge", 0.625, 0.875, 0.2184], ["Ge", 0.875, 0.625, 0.2184], ["Ge", 0.0, 0.25, 0.1747], ["Ge", 0.25, 0.0, 0.1747], ["Ge", 0.0, 0.75, 0.1747], ["Ge", 0.25, 0.5, 0.1747], ["Ge", 0.5, 0.25, 0.1747], ["Ge", 0.75, 0.0, 0.1747], ["Ge", 0.5, 0.75, 0.1747], ["Ge", 0.75, 0.5, 0.1747], ["Ge", 0.125, 0.125, 0.1311], ["Ge", 0.375, 0.375, 0.1311], ["Ge", 0.125, 0.625, 0.1311], ["Ge", 0.375, 0.875, 0.1311], ["Ge", 0.625, 0.125, 0.1311], ["Ge", 0.875, 0.375, 0.1311], ["Ge", 0.625, 0.625, 0.1311], ["Ge", 0.875, 0.875, 0.1311], ["Ge", 0.9999, 0.0012, 0.0869], ["Ge", 0.2491, 0.2498, 0.0855], ["Ge", 0.0032, 0.4952, 0.0872], ["Ge", 0.2544, 0.7498, 0.0886], ["Ge", 0.5023, 0.9955, 0.0871], ["Ge", 0.7495, 0.2535, 0.0887], ["Ge", 0.4997, 0.5005, 0.0856], ["Ge", 0.7499, 0.7501, 0.0866], ["Ge", 0.1233, 0.3726, 0.0391], ["Ge", 0.3786, 0.1223, 0.0442], ["Ge", 0.1392, 0.883, 0.0456], ["Ge", 0.3719, 0.6274, 0.0419], ["Ge", 0.6342, 0.3808, 0.0428], ["Ge", 0.8657, 0.1233, 0.0451], ["Ge", 0.6292, 0.8756, 0.0409], ["Ge", 0.8776, 0.6223, 0.0455], ["Ge", 0.968, 0.2621, 0.0014], ["Ge", 0.2763, 0.9844, 0.9971], ["Ge", 0.0238, 0.7402, 0.0097], ["Ge", 0.2229, 0.529, 0.9983], ["Ge", 0.5255, 0.2313, 0.006], ["Ge", 0.7281, 0.024, 0.9961], ["Ge", 0.4869, 0.7654, 0.9991], ["Ge", 0.7738, 0.4923, 0.9961], ["Y", 0.3888, 0.7948, 0.6289], ["Y", 0.0638, 0.9905, 0.7394], ["O", 0.8677, 0.3713, 0.9802], ["O", 0.0658, 0.4134, 0.8028], ["Y", 0.9869, 0.9923, 0.9409], ["Y", 0.5468, 0.2357, 0.6148], ["O", 0.157, 0.484, 0.631], ["O", 0.8248, 0.669, 0.7039], ["O", 0.4067, 0.6655, 0.7724], ["Y", 0.5231, 0.7914, 0.8116], ["O", 0.5928, 0.8462, 0.8728], ["O", 0.6938, 0.6332, 0.5493], ["O", 0.2923, 0.4719, 0.5463], ["O", 0.1972, 0.0554, 0.8587], ["O", 0.4304, 0.617, 0.6442], ["O", 0.8269, 0.8601, 0.6138], ["Y", 0.9595, 0.0786, 0.8326], ["Y", 0.2266, 0.8291, 0.5501], ["Y", 0.8826, 0.2238, 0.5922], ["O", 0.2549, 0.3056, 0.4873], ["O", 0.2847, 0.4593, 0.8595], ["O", 0.3846, 0.4052, 0.7147], ["O", 0.2594, 0.0359, 0.5484], ["Y", 0.417, 0.8375, 0.9066], ["Y", 0.6661, 0.0329, 0.7775], ["O", 0.944, 0.4532, 0.4795], ["Y", 0.7759, 0.8431, 0.6814], ["Y", 0.3961, 0.3832, 0.9142], ["O", 0.4843, 0.1673, 0.7147], ["O", 0.7814, 0.3768, 0.5519], ["O", 0.2525, 0.0259, 0.7513], ["O", 0.7388, 0.8272, 0.4819], ["O", 0.1179, 0.1218, 0.4578], ["Y", 0.9148, 0.3322, 0.7703], ["Y", 0.5829, 0.339, 0.7297], ["O", 0.5306, 0.7188, 0.9505], ["O", 0.787, 0.992, 0.9478], ["O", 0.9057, 0.6526, 0.7856], ["O", 0.0006, 0.4598, 0.7132], ["O", 0.566, 0.1261, 0.83], ["O", 0.7046, 0.8172, 0.7799], ["Y", 0.1214, 0.455, 0.5232], ["Y", 0.9616, 0.5348, 0.8365], ["Y", 0.8686, 0.6838, 0.5834], ["Y", 0.147, 0.8647, 0.8513], ["O", 0.2233, 0.9196, 0.6266], ["O", 0.4068, 0.8194, 0.6961], ["O", 0.7804, 0.0044, 0.8333], ["O", 0.78, 0.5382, 0.6149], ["Al", 0.7006, 0.9527, 0.605], ["O", 0.1228, 0.5914, 0.4587], ["O", 0.0097, 0.7096, 0.6352], ["Y", 0.253, 0.1157, 0.6189], ["Y", 0.9295, 0.6563, 0.9222], ["O", 0.5517, 0.4411, 0.8787], ["O", 0.9885, 0.1503, 0.7693], ["Y", 0.7186, 0.61, 0.7637], ["Y", 0.7578, 0.0218, 0.5032], ["O", 0.8058, 0.2385, 0.4789], ["O", 0.2821, 0.2428, 0.9003], ["O", 0.6893, 0.9939, 0.7102], ["Y", 0.4238, 0.3403, 0.5289], ["O", 0.6506, 0.9341, 0.554], ["O", 0.419, 0.6607, 0.8738], ["O", 0.9308, 0.9724, 0.6865], ["O", 0.9633, 0.8112, 0.9664], ["O", 0.613, 0.1214, 0.9805], ["Y", 0.3755, 0.0604, 0.8167], ["Y", 0.312, 0.2256, 0.7317], ["O", 0.0309, 0.5853, 0.563], ["O", 0.1279, 0.7955, 0.732], ["O", 0.8303, 0.3861, 0.8336], ["O", 0.4617, 0.3144, 0.9688], ["Y", 0.0032, 0.6501, 0.7261], ["O", 0.6672, 0.3083, 0.6675], ["O", 0.7342, 0.2135, 0.8913], ["Y", 0.6511, 0.3127, 0.839], ["O", 0.3048, 0.2316, 0.7988], ["O", 0.9745, 0.9314, 0.8818], ["O", 0.4478, 0.0576, 0.623], ["O", 0.2825, 0.5077, 0.9494], ["O", 0.9407, 0.9874, 0.4787], ["O", 0.6098, 0.8785, 0.6424], ["O", 0.9896, 0.4863, 0.903], ["Y", 0.4331, 0.5899, 0.7086], ["O", 0.1916, 0.1973, 0.6798], ["O", 0.4299, 0.8231, 0.5611], ["Y", 0.8931, 0.3151, 0.9054], ["Y", 0.0287, 0.9166, 0.6254], ["Y", 0.7868, 0.4709, 0.6772], ["Al", 0.8745, 0.3437, 0.5105], ["Y", 0.4539, 0.0178, 0.5502], ["O", 0.2438, 0.6864, 0.5962], ["O", 0.9865, 0.1883, 0.9547], ["O", 0.7583, 0.5643, 0.9486], ["O", 0.6096, 0.5433, 0.711], ["O", 0.5415, 0.388, 0.7918], ["O", 0.5045, 0.9489, 0.4851], ["O", 0.4186, 0.0304, 0.8949], ["O", 0.3283, 0.8634, 0.8235], ["Y", 0.5058, 0.9883, 0.6903], ["Y", 0.6488, 0.0429, 0.8851], ["O", 0.5026, 0.4447, 0.482], ["O", 0.3573, 0.2852, 0.6043], ["O", 0.9055, 0.2902, 0.657], ["O", 0.7366, 0.203, 0.7527], ["O", 0.8125, 0.6762, 0.8729], ["Y", 0.0567, 0.0709, 0.5335], ["Y", 0.8495, 0.8158, 0.8257], ["O", 0.6027, 0.6537, 0.4558], ["O", 0.0131, 0.2258, 0.8678], ["O", 0.0546, 0.1182, 0.6021], ["O", 0.107, 0.6294, 0.9812], ["Y", 0.347, 0.483, 0.6092], ["Al", 0.111, 0.6187, 0.6091], ["Y", 0.3064, 0.8382, 0.7523], ["O", 0.6116, 0.62, 0.8219], ["O", 0.5462, 0.4261, 0.5819], ["Y", 0.7872, 0.1515, 0.6882], ["O", 0.7252, 0.1021, 0.6224], ["O", 0.5326, 0.1882, 0.5478], ["O", 0.489, 0.951, 0.7697], ["O", 0.0475, 0.8881, 0.5585], ["Al", 0.2773, 0.0918, 0.9043], ["O", 0.6445, 0.1069, 0.4479], ["O", 0.2326, 0.802, 0.9078], ["Y", 0.4368, 0.5201, 0.8203], ["Y", 0.1802, 0.2986, 0.8423], ["Y", 0.0828, 0.3491, 0.6687], ["O", 0.2638, 0.7719, 0.4874], ["Y", 0.5818, 0.7657, 0.5226], ["O", 0.0655, 0.6848, 0.8639], ["Al", 0.687, 0.4901, 0.5732], ["Y", 0.2263, 0.6151, 0.8947], ["O", 0.3863, 0.8812, 0.9797], ["O", 0.8646, 0.0854, 0.5495], ["Y", 0.6239, 0.63, 0.8911], ["O", 0.2068, 0.0345, 0.9513], ["O", 0.7748, 0.4334, 0.7443], ["O", 0.0029, 0.2938, 0.537], ["O", 0.011, 0.9125, 0.7997]]}, "definitions": "The barrier for holes is the channel's valence edge less the insulator's, and that for electrons is the insulator's conduction edge less the channel's. By our own rule, the glass's valence edge passes over one filled level for every 20 anions, which in oxides usually puts it 0.2 to 0.7 eV under the highest, and with nitrogen can put it further. Its conduction edge passes over up to as many empty levels that are spread over fewer than ten atoms.", "run_times": ["r²SCAN and HSE06 on the channel's crystal in our DFT code (8 atoms): 44 s on 16 vCPUs (Intel Xeon).", "melt, quench and vibrations of the glass with PET-MAD, 6 runs (100 atoms): 1,407 to 1,757 s each on 4 vCPUs (AMD EPYC).", "r²SCAN relaxation of the glass in our DFT code, 6 runs (100 atoms): 154 to 314 s each on 16 vCPUs (AMD EPYC).", "levels of the glass in our DFT code, once with HSE06 and twice with dielectric-dependent PBE0, 6 runs (100 atoms): 286 to 358 s each on 16 vCPUs (AMD EPYC, Intel Xeon).", "melt and quench of the insulator on the channel with PET-MAD, 10 runs (229 atoms): 893 to 1,689 s each on 16 vCPUs (AMD EPYC).", "r²SCAN relaxation of the stack in our DFT code, 10 runs (229 atoms): 256 to 777 s each on 16 vCPUs (AMD EPYC, Intel Xeon)."]}